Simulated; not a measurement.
{"formula": "ZrTiRh", "space_group": "P4/nmm", "property": "optical response and colour of a metal", "method": {"name": "r²SCAN", "program": "dft", "known_error": "In our tests on 21 metals, its reflectance near 633 nm missed the measured one by 4 percentage points in the median, but by 19 to 28 in copper, TiN and AuAl₂, and in an earlier test by 38 in VN."}, "notes": ["The spectrum is that of independent particles, without local fields or spin–orbit coupling. The free electrons' damping isn't calculated, but taken as 0.1 eV. The transitions between bands are smeared by 0.1 eV, and their lifetimes, which would smooth peaks and dips, are left out.", "A reflectance is a flat surface's at normal incidence, and the colour is that of its mirror reflection in daylight. They and ε are means over polarisations. The film is free-standing and has that mean ε, and the sunlight is AM1.5G. The sphere is far smaller than the wavelength, and a value for a range is a mean over photon energy.", "The lowest plasmon is taken as the first energy at which ε₁ rises through zero with an ε₂ under 2, or under 5 if that zero is sharp. The strongest peak of energy loss can lie far higher. Over 8 eV ε₁ often grazes zero, so the plasmon can be many eV wide, and another zero could have counted. Its energy hasn't been tested against measurement."], "values": {"unscreened_plasma_energy_of_free_electrons_eV": 3.6, "least_unscreened_plasma_energy_over_polarisations_eV": 2.57, "polarisation_of_plasmon_and_onset": "across c", "lowest_plasmon_eV": 9.84, "interband_onset_eV": null, "reflectance_percent": {"450 nm": 51, "550 nm": 62, "633 nm": 63, "650 nm": 62}, "permittivity_at_633_nm": {"ε1": -2.7, "ε2": 33}, "interband_ε2": {"0.5 eV": 89, "0.75 eV": 52, "1 eV": 45, "1.25 eV": 36, "1.5 eV": 30, "2 eV": 32, "3 eV": 17, "5 eV": 11}, "plasmonic_quality_−ε1/ε2_at_633_nm": 0.08, "colour_CIELAB": {"L*": 82, "a*": 1, "b*": 9, "C*": 9}, "sunlight_absorbed_by_an_opaque_piece_percent": 39, "daylight_through_a_10_nm_film_percent": 18, "width_of_hyperbolic_range_eV": 0.0, "absorption_of_a_small_sphere_in_water_um2_per_um3": {"400 to 700 nm": 13, "700 to 1350 nm": 4.0}, "mean_interband_ε2_from_800_to_2500_nm": 48}, "structure": {"origin_choice": 2, "cell": {"a": 3.154, "c": 10.402}, "sites": [["Zr", "2c", 0.25, 0.25, 0.1039], ["Ti", "2c", 0.25, 0.25, 0.4181], ["Rh", "2c", 0.25, 0.25, 0.7245]], "relaxed_in": "r²SCAN", "starting_structure": "a calculated one from the Open Quantum Materials Database"}, "ground_state": {"method": "r²SCAN", "program": "dft", "energy_above_hull_meV_per_atom": 75, "magnetic_order": "none"}, "notes_on_the_results": {"notes": ["The free electrons' plasma energy is 3.60 eV (4.0 across c and 2.6 along c). The plasmon is given for light polarised across c, where the crystal conducts best. That polarisation's ε₁ first rises through zero at 1.02 eV, but with an ε₂ of 42 that is too damped to count as a plasmon. The lowest zero that is sharp, or has little loss, is the plasmon at 9.84 eV.", "Up to 8 eV, the mean ε₂ of the transitions between bands has a local peak of 21 at 3.7 eV. For light polarised across c, the ε₂ of the transitions between bands is already over 1 at 0.3 eV, the lowest energy that is looked at, so no onset is given. A clear window, in which it stays under 1 just above the plasmon, is looked for only where the plasmon lies under 5 eV.", "At 633 nm, by axis, ε is −6.4 + 31i across c and 4.7 + 35i along c. Depending on the polarisation, it reflects 64% across c and 60% along c, a contrast of 4 points.", "Between 0.5 and 5 eV, a small sphere of it in water absorbs with its most prominent peak at 3.12 eV, where its cross-section for each volume is 21 μm² per μm³ and ε is 1.3 + 11i for the polarisation that absorbs most. By 5 eV that cross-section has risen further, to 46. The sphere's plasmon needs ε₁ near −3.5 and a small ε₂.", "From 0.35 eV to 1.02 eV, ε₁ is negative for one polarisation and positive for another, and that is the widest of several such stretches. But to count as hyperbolic it has to be larger in size than ε₂ in both, and no such range is 0.05 eV wide. Within that stretch it comes nearest at 0.82 eV, where ε is −17 + 48i across c and 18 + 50i along c.", "The remaining notes are on the crystal's structure and ground state.", "The crystal lies 75 meV per atom above another structure of this formula, one from Alexandria in space group Imma."]}, "run_times": {"this_property": ["r²SCAN single point with independent-particle optics (6 atoms, 588 k-points, 147-point k-mesh for the optics, 104 bands, k·p interpolation between the k-points): 27 s on 4 vCPUs (AMD EPYC)."]}}